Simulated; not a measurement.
{"formula": "Sr2InMoO6", "space_group": "I4/mmm", "property": "effective masses", "method": {"name": "r²SCAN+U without spin–orbit coupling or phonons, as the bare bands' conductivity masses, averaged over each edge's carriers at 300 K", "program": "The DFT code and BoltzTraP2 26.3.1"}, "notes": ["A carrier's mass is the harmonic mean over directions.", "The distance to the next band is the least at one k-point, among the states within 0.1 eV of the edge.", "The masses are averaged over magnetic domains.", "Spin–orbit coupling on its heavy atoms can change the masses markedly.", "The moments are held in their order, which a real crystal may have lost at 300 K. Another order, even of nearly the same energy, can halve or double a heavy mass.", "These masses can depend strongly on the U, and with the same U two codes differed by a quarter in one of our tests. Real carriers in such a crystal may hop as small polarons, which are left out.", "The remaining notes are on the crystal's structure and ground state.", "The gap in r²SCAN+U may be too narrow, but a U on Mo or W can also open a gap in a crystal that is really a metal.", "r²SCAN+U can choose the wrong magnetic order, or give one to a crystal that really has none.", "A U can give moments to a compound with one d electron that really has none, as it does the metal SrVO₃, and VO₂, whose ions really pair."], "caution": "Some of these results are doubtful; see the notes after them.", "structure": {"cell": {"a": 5.798, "c": 8.01}, "sites": [["Sr", "4d", 0, 0.5, 0.25], ["In", "2a", 0, 0, 0], ["Mo", "2b", 0, 0, 0.5], ["O", "4e", 0, 0, 0.2642], ["O", "8h", 0.2572, 0.2572, 0]], "relaxed_in": "r²SCAN+U (U = 2.7 eV on Mo)", "starting_structure": "a calculated one from the Alexandria database"}, "values": {"electron_mass_mₑ": 2.5, "electron_masses_by_direction_mₑ": {"in the ab plane": 3.0, "along c": 1.9}, "electron_density_of_states_mass_mₑ": 4.0, "effective_density_of_conduction_states_at_300_K_per_cm3": 2e+20, "distance_to_the_next_conduction_band_of_its_spin_eV": 0.14, "hole_mass_mₑ": 5.8, "hole_masses_by_direction_mₑ": {"in the ab plane": 4.8, "along c": 11}, "hole_density_of_states_mass_mₑ": 5.8, "effective_density_of_valence_states_at_300_K_per_cm3": 3.5e+20, "distance_to_the_next_valence_band_of_its_spin_eV": 1.48}, "ground_state": {"method": "r²SCAN+U", "program": "dft", "energy_above_hull_meV_per_atom": 48, "magnetic_order": "antiferromagnetic"}, "notes_on_the_results": {"notes": ["The magnetic cell is twice as large as the crystal's primitive cell. That folds the bands, so the next band can be the same one, brought from another wavevector."], "on_the_method": {"known_error": "We have no test on magnets or on bands as narrow as its holes', whose masses depend strongly on the functional and the U, and whose real carriers often hop as small polarons."}}, "run_times": {"this_property": ["r²SCAN+U single point with band energies, 6 runs (20 atoms, 192 k-points, spin-polarised): from 9 s (bands at 1 k-point) to 67 s (bands at 320 k-points) on 16 vCPUs, summing to 3.9 min.", "BoltzTraP2, band interpolation and Boltzmann transport (20 atoms, 6 bands, 517 irreducible k-points): 5 s on 4 vCPUs (AMD EPYC).", "Together these used 62 vCPU-minutes."]}}